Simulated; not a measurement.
{"formula": "Zn4MnTe4Se", "space_group": "I-4", "property": "altermagnetism and spin splitting", "method": {"name": "r²SCAN+rVV10", "program": "dft", "known_error": "Its classing of a given order agreed with a second analysis for all 137 antiferromagnets in our tests, so it is as sure as the calculated order and structure."}, "notes": ["The values leave out spin–orbit coupling.", "The remaining notes are on the crystal's structure and ground state.", "Without a U, the gap in r²SCAN+rVV10 of a compound with moments on an open d shell can be several times too narrow.", "With spin–orbit coupling a gap in r²SCAN+rVV10 is usually too narrow, so it needn't be nearer the real one than the gap without.", "r²SCAN+rVV10 can choose the wrong magnetic order, or give one to a crystal that really has none."], "caution": "The crystal's structure or ground state is in some doubt; see the notes after the results.", "values": {"is_altermagnet": false, "largest_spin_moment_within_a_sphere_μB": 4.34}, "structure": {"cell": {"a": 9.534, "c": 6.04}, "sites": [["Zn", "8g", 0.0953, 0.3108, 0.4849], ["Mn", "2a", 0, 0, 0], ["Te", "8g", 0.1028, 0.7927, 0.7426], ["Se", "2c", 0, 0.5, 0.25]], "relaxed_in": "r²SCAN+rVV10", "starting_structure": "a calculated one, made by putting other elements into a structure from the Materials Project or the Crystallography Open Database and relaxing it with the learned potential PET-OMat"}, "ground_state": {"method": "r²SCAN+rVV10", "program": "dft", "energy_above_hull_meV_per_atom": 38, "magnetic_order": "antiferromagnetic"}, "notes_on_the_results": {"notes": ["In the calculated order, spins are parallel out to 6.04 Å, and opposed in all of the Mn–Mn pairs at 7.39 Å and in none at 9.53 Å. The real crystal's pattern can be another.", "It isn't an altermagnet, since a translation takes one spin's atoms to the other's, which makes the two spins' bands the same at every k-point. None of the orders that were searched is one.", "The remaining notes are on the crystal's structure and ground state.", "The ground state's band edges weren't searched for again with spin–orbit coupling, so its gap with that may be too wide."]}}